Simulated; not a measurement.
{"formula": "Hf2TiN2", "space_group": "C2/m", "property": "band gap", "method": {"name": "HSE06, without phonons or spin–orbit coupling", "program": "dft", "known_error": "In our tests HSE06 closed several narrow gaps, of up to 0.3 eV, and an optical one of 0.75 eV. A zero can also be false where the real crystal has a lower symmetry."}, "notes": ["The calculation keeps the crystal's symmetry, so it could miss a gap that needs orbitals or charges to order, or atoms to pair."], "values": {"band_gap_eV": 0.0}, "structure": {"cell": {"a": 10.046, "b": 4.618, "c": 6.15, "beta": 114.09}, "sites": [["Hf", "4i", 0.0182, 0, 0.2659], ["Hf", "4i", 0.3258, 0, 0.8957], ["Ti", "4i", 0.3525, 0, 0.3972], ["N", "4i", 0.1696, 0, 0.0856], ["N", "4i", 0.4943, 0, 0.7496]], "relaxed_in": "r²SCAN", "starting_structure": "a calculated one from the Alexandria database"}, "ground_state": {"method": "r²SCAN", "program": "dft", "energy_above_hull_meV_per_atom": 28, "band_gap_eV": 0.0, "band_gap_with_spin_orbit_eV": 0.0, "magnetic_order": "none"}, "run_times": {"this_property": ["HSE06 single point with band energies (10 atoms, 135 k-points, bands at 10 k-points): 2.8 min on 16 vCPUs (AMD EPYC).", "HSE06 single point (10 atoms, 135 k-points): 66 s on 16 vCPUs (AMD EPYC).", "Together these used 62 vCPU-minutes."]}}